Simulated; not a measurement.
{"formula": "Mg2TcGa3", "space_group": "R-3m", "property": "magnetic ground state among collinear orders", "method": {"name": "r²SCAN", "program": "dft", "known_error": "On metals with no moment on V to Ni or in an f shell in our tests, it told rightly whether a magnet has a net moment or is an antiferromagnet in 4 of 7, gave moments to 7 of 18 that have no magnetic order, and made weak magnets' moments several times too large. Its competing phases and elements may have used any of our builds. Put on one zero, their energies agreed within 0.13 meV per atom in nine of ten, but about one magnetic run in fifty ended in another state."}, "notes": ["The moments are spins alone, and a site's is that within a sphere whose radius is about 0.4 of its atom's shortest bond.", "The polarisation is averaged over about 0.1 eV."], "caution": "Some of these results are doubtful; see the notes after them.", "structure": {"cell": {"a": 5.296, "c": 12.406}, "sites": [["Mg", "6c", 0, 0, 0.3678], ["Tc", "3a", 0, 0, 0], ["Ga", "9d", 0.5, 0, 0.5]], "relaxed_in": "r²SCAN", "starting_structure": "a calculated one from the Alexandria database"}, "values": {"magnetic_order": "ferromagnetic", "kind_of_order_is_decided_in_this_method": false, "net_moment_μB_per_formula_unit": 0.32, "magnetisation_T": 0.037, "site_moments_μB": {"Tc": 0.21}, "spin_polarisation_at_fermi_level_percent": 19, "list_of_orders": [{"order": "parallel spins", "energy_meV_per_magnetic_atom": -8.1}, {"order": "no moments", "energy_meV_per_magnetic_atom": 0}]}, "ground_state": {"method": "r²SCAN", "program": "dft", "energy_above_hull_meV_per_atom": 19}, "notes_on_the_results": {"notes": ["By their coarse meshes of k-points, the list's energies can be several meV off.", "The crystal lies 19 meV per atom above another structure of this formula, one built by analogy with a form of Mg₂MnGa₃, in space group Cmcm.", "The magnetic order is undecided, since the lowest states are too close to rank with confidence. One of them has no moments, and the values are for another. DFT often gives a metal weak moments that the real one lacks, so this one's may not be real.", "This is the lowest state found from five collinear starts. The list's distances and energies, per Tc, are from rougher runs with fewer k-points, on the structure relaxed from parallel spins. With the two compared states relaxed and with the full k-points, the best other state lies 0.9 meV per Tc higher."]}}